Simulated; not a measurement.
{"formula": "PdPt7Ge2Bi2", "space_group": "I4/mmm", "property": "relaxed structure and formation energy", "method": {"name": "r²SCAN", "program": "dft", "known_error": "On alloys and other crystals with few anions or none in our tests, it missed measured formation enthalpies by 0.05 eV per atom and volumes by 1.5% on average. Its competing phases and elements may have used any of our builds. Put on one zero, their energies agreed within 0.13 meV per atom in nine of ten, but about one magnetic run in fifty ended in another state."}, "notes": ["A learned potential took the relaxation's first steps, and DFT finished it. No distortion of lower symmetry was looked for, except any that an order of spins or orbitals brings, so the crystal may be unstable against one.", "The values with spin–orbit coupling rest on a further run, with no atom moved. All the others leave it out. In our tests on four compounds of Pb, formation energies lay 0.12 eV per atom below measured enthalpies on average without the coupling, and 0.03 below with it.", "The hull is built from a list of measured and predicted phases of these elements, in the same method. Most of those were relaxed by a learned potential and then loosely by DFT, which in a few left the potential's cell as it was.", "In our tests the cohesive energies of 22 transition metals missed by 0.4 eV per atom on average, and a compound carries its elements' errors in proportion.", "Without spin–orbit coupling, which lowers free atoms of Tl, Pb, Bi and Po, the cohesive energy is too high.", "The states at the Fermi level are averaged over about 0.1 eV.", "A label such as Pt1 counts that element's sites, in the structure's order.", "The formation energy is relative to fcc Pd (ferromagnetic in r²SCAN, unlike the real metal; the moments lower that metal by about 10 meV per Pd atom), fcc Pt, diamond Ge and rhombohedral Bi.", "Our list of phases has no other structure of this formula, so none was compared."], "values": {"formation_energy_eV_per_atom": -0.247, "energy_above_hull_meV_per_atom": 77, "cohesive_energy_eV_per_atom": 4.93, "band_gap_eV": 0.0, "states_at_fermi_level_per_eV_per_atom": 0.5, "unenhanced_sommerfeld_coefficient_mJ_per_K2_per_mol_of_atoms": 1.18, "density_g_per_cm3": 14.41, "volume_Å3_per_atom": 19.55, "magnetic_order": "none", "formation_energy_with_spin_orbit_eV_per_atom": -0.198, "band_gap_with_spin_orbit_eV": 0.0, "states_at_fermi_level_with_spin_orbit_per_eV_per_atom": 0.55, "dimensions_of_bonding": 3, "is_polar": false, "nearest_neighbours_Å": {"Pt–Ge": 2.42, "Pd–Pt": 2.77, "Pt–Bi": 2.81}, "neighbours": {"Pd": "12 Pt (4 at 2.77 and 8 at 2.83 Å) [cuboctahedron]", "Pt1": "4 Pd at 2.77 Å and 8 Pt at 2.83 Å [cuboctahedron]", "Pt2": "1 Ge at 2.42 Å and 5 Bi (4 at 2.81 and 1 at 2.84 Å)", "Pt3": "2 Ge at 2.48 Å (104° apart), 6 Pt (4 at 2.77 and 2 at 2.83 Å) and 2 Pd at 2.83 Å", "Ge": "5 Pt (1 at 2.42 and 4 at 2.48 Å)", "Bi": "5 Pt (4 at 2.81 and 1 at 2.84 Å) [square pyramid]"}, "shortest_distances_of_other_pairs_Å": {"Bi–Bi": 3.66, "Pd–Pd": 3.92, "Ge–Ge": 3.92, "Ge–Bi": 3.99}, "lowest_mixture_of_other_formulas": [{"formula": "PtBi", "space_group": "P6_3/mmc", "share_of_atoms": 0.333, "formation_energy_eV_per_atom": -0.277, "structure_is_from": "the Materials Project"}, {"formula": "Pt2Ge", "space_group": "I4/mmm", "share_of_atoms": 0.25, "formation_energy_eV_per_atom": -0.428, "structure_is_by_analogy": true}, {"formula": "PdPtGe", "space_group": "P-62m", "share_of_atoms": 0.25, "formation_energy_eV_per_atom": -0.497, "structure_is_from": "Alexandria"}, {"formula": "Pt", "share_of_atoms": 0.167}], "energy_above_that_mixture_meV_per_atom": 77}, "structure": {"cell": {"a": 3.922, "c": 30.511}, "sites": [["Pd", "2a", 0, 0, 0], ["Pt", "2b", 0, 0, 0.5], ["Pt", "4e", 0, 0, 0.3039], ["Pt", "8g", 0, 0.5, 0.0669], ["Ge", "4e", 0, 0, 0.3833], ["Bi", "4e", 0, 0, 0.2108]], "relaxed_in": "r²SCAN", "before_relaxation": {"source": "a calculated one from the Alexandria database", "space_group": "I4/mmm", "cell": {"a": 3.948, "c": 30.919}, "sites": [["Pd", "2a", 0, 0, 0], ["Pt", "2b", 0, 0, 0.5], ["Pt", "4e", 0, 0, 0.3039], ["Pt", "8g", 0, 0.5, 0.0668], ["Ge", "4e", 0, 0, 0.3828], ["Bi", "4e", 0, 0, 0.2109]]}}, "notes_on_the_results": {"notes": ["No lower state came from starting with parallel or opposed spins."]}, "run_times": {"relaxation_and_ground_state": ["The learned potential PET-MAD, first guess at the structure, which DFT may not use (12 atoms): 9 s on 4 vCPUs (Intel Xeon).", "r²SCAN single point, 7 runs (12 atoms): from 9 s (243 k-points, light settings) to 37 s (243 k-points, spin-polarised, light settings) on 4 vCPUs, summing to 2.4 min.", "r²SCAN single point, 3 runs (24 atoms, 100 k-points, spin-polarised, light settings): 18 to 28 s each on 16 vCPUs (Intel Xeon), summing to 68 s.", "r²SCAN relaxation, 2 runs (12 atoms, 5 steps): 16 s (400 k-points) and 36 s (200 k-points) on 16 vCPUs (Intel Xeon).", "r²SCAN single point with band energies (12 atoms, 200 k-points, bands at 119 k-points): 11 s on 16 vCPUs (Intel Xeon).", "r²SCAN single point with density of states (12 atoms, 81 k-points, 648-point k-mesh for the density of states): 29 s on 4 vCPUs (Intel Xeon).", "r²SCAN+SOC single point with density of states (12 atoms, 81 k-points, 648-point k-mesh for the density of states): 30 s on 16 vCPUs (Intel Xeon).", "Together these used 55 vCPU-minutes."]}}